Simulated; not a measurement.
{"formula": "Ca3Pd2Ge7", "space_group": "Cmmm", "property": "optical response and colour of a metal", "method": {"name": "r²SCAN", "program": "dft", "known_error": "In our tests on 21 metals, its reflectance near 633 nm missed the measured one by 4 percentage points in the median, but by 19 to 28 in copper, TiN and AuAl₂, and in an earlier test by 38 in VN."}, "notes": ["The spectrum is that of independent particles, without local fields or spin–orbit coupling. The free electrons' damping isn't calculated, but taken as 0.1 eV. The transitions between bands are smeared by 0.1 eV, and their lifetimes, which would smooth peaks and dips, are left out.", "A reflectance is a flat surface's at normal incidence, and the colour is that of its mirror reflection in daylight. They and ε are means over polarisations. The film is free-standing and has that mean ε, and the sunlight is AM1.5G. The sphere is far smaller than the wavelength, and a value for a range is a mean over photon energy. The dip is the lowest clear local minimum from 390 to 750 nm, and its place is only rough.", "The lowest plasmon is taken as the first energy at which ε₁ rises through zero with an ε₂ under 2, or under 5 if that zero is sharp. The strongest peak of energy loss can lie far higher. Over 8 eV ε₁ often grazes zero, so the plasmon can be many eV wide, and another zero could have counted. Its energy hasn't been tested against measurement."], "values": {"unscreened_plasma_energy_of_free_electrons_eV": 4.96, "least_unscreened_plasma_energy_over_polarisations_eV": 2.94, "polarisation_of_plasmon_and_onset": "along a", "lowest_plasmon_eV": 14.1, "interband_onset_eV": null, "reflectance_percent": {"450 nm": 52, "550 nm": 57, "633 nm": 66, "650 nm": 67}, "permittivity_at_633_nm": {"ε1": -9.5, "ε2": 16}, "dip_in_reflectance": {"wavelength_nm": 400, "reflectance_percent": 49}, "interband_ε2": {"0.5 eV": 62, "0.75 eV": 48, "1 eV": 36, "1.25 eV": 31, "1.5 eV": 25, "2 eV": 15, "3 eV": 12, "5 eV": 6.3}, "plasmonic_quality_−ε1/ε2_at_633_nm": 0.6, "colour_CIELAB": {"L*": 81, "a*": 3, "b*": 6, "C*": 7}, "sunlight_absorbed_by_an_opaque_piece_percent": 34, "daylight_through_a_10_nm_film_percent": 29, "width_of_hyperbolic_range_eV": 0.0, "absorption_of_a_small_sphere_in_water_um2_per_um3": {"400 to 700 nm": 20, "700 to 1350 nm": 4.1}, "mean_interband_ε2_from_800_to_2500_nm": 39}, "structure": {"cell": {"a": 4.222, "b": 26.419, "c": 4.366}, "sites": [["Ca", "2a", 0, 0, 0], ["Ca", "4j", 0, 0.3188, 0.5], ["Pd", "4i", 0, 0.1311, 0], ["Ge", "2c", 0.5, 0, 0.5], ["Ge", "4i", 0, 0.2237, 0], ["Ge", "4i", 0, 0.4185, 0], ["Ge", "4j", 0, 0.0822, 0.5]], "relaxed_in": "r²SCAN", "starting_structure": "a calculated one from the Alexandria database"}, "ground_state": {"method": "r²SCAN", "program": "dft", "energy_above_hull_meV_per_atom": 113, "magnetic_order": "none"}, "notes_on_the_results": {"notes": ["The free electrons' plasma energy is 4.96 eV (5.9 along a, 2.9 along b and 5.6 along c). The plasmon is given for light polarised along a, where the crystal conducts best. With the transitions between bands, the lowest plasmon lies at 14.10 eV, where that polarisation's ε₁ rises through zero and ε₂, with the free electrons' part, is 0.51.", "For light polarised along a, the ε₂ of the transitions between bands is already over 1 at 0.3 eV, the lowest energy that is looked at, so no onset is given. A clear window, in which it stays under 1 just above the plasmon, is looked for only where the plasmon lies under 5 eV.", "At 633 nm, depending on the polarisation, it reflects 67% along a, 61% along b and 69% along c, a contrast of 8 points.", "The absorption of a small sphere of it in water has no strong, clear peak between 0.5 and 5 eV, but rises to 83 μm² per μm³ by 5 eV. The sphere's plasmon needs ε₁ near −3.5 and a small ε₂.", "From 0.47 eV to 1.17 eV, ε₁ is negative for one polarisation and positive for another. But to count as hyperbolic it has to be larger in size than ε₂ in both, and no such range is 0.05 eV wide. Within that stretch it comes nearest at 0.88 eV, where ε is −56 + 42i along a, 20 + 46i along b and −48 + 35i along c."]}, "run_times": {"this_property": ["r²SCAN single point with independent-particle optics (12 atoms, 240 k-points, 179 bands, k·p interpolation between the k-points): 4.5 min on 4 vCPUs (AMD EPYC)."]}}